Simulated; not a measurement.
{"material": "A free film of monoclinic (P2₁/c) Hf0.5Zr0.5O2 with (110) faces, 8 layers of cations thick, at -3% biaxial strain, bare", "series": ["A free film of monoclinic (P2₁/c) Hf0.5Zr0.5O2 with (110) faces, 8 layers of cations thick, bare. What changes is the strain.", "A free film of a compound in the phase monoclinic (P2₁/c) with (110) faces, 8 layers of cations thick, at -3% biaxial strain, bare. What changes is the compound.", "A free film of Hf0.5Zr0.5O2 with faces that come from the fluorite cube's {110}, 8 layers of cations thick, at -3% biaxial strain, bare. What changes is the phase and its face."], "method": "Plane-wave PAW DFT in VASP 6.6.1, with static nuclei and a 600 eV cutoff, on a neutral periodic film of Zr8Hf8O32 with 14 Å of vacuum and a dipole correction. It was cut from the crystal's r²SCAN+rVV10 structure (indexed on a cell of 5.109, 5.208 and 5.269 Å at 90.0°, 99.2° and 90.0°), with a face of 5.111 × 7.076 Å at 96.4°. Hf and Zr fill alternate planes, which cross the film. Energies are on a 2×1 k-mesh that is shifted off Γ. Levels are on a 2×2 one with Γ, which can miss a band's edge, and so are HSE06's energies, as differences from r²SCAN+rVV10's. One-shot HSE06 is HSE06's energy and levels on r²SCAN+rVV10's orbitals, without self-consistency. There is no vibrational energy, substrate or electrode. The learned potential PET-MAD, with an electrostatic term of ours, relaxed 464 arrangements of a face on 1 cut between the layers of cations, with the inside held, and then 18 whole films. It also relaxed 5 starts made from the forms that like films take at another thickness or strain, in a smaller cell or in a like compound, or from its own with Hf and Zr exchanged. With steps from PET-MAD, r²SCAN+rVV10 relaxed 2 structures, and this is the lowest that keeps the phase. The others ended +0.01 eV from it. No larger cell was searched, and no other phase unless this film or a like one fell into it. Every atom was free, with no symmetry. The other functionals' values are single points on that structure and on its crystal's. By our own marks, a film keeps its phase if at most a twentieth of its middle layers' bonds break, as few are new, and as vectors they lie within 0.42 Å of the crystal's on average. A bond that moves by over 1.2 Å counts as broken.", "known_errors": ["r²SCAN+rVV10's bare surface energies, as means over Wulff shapes, against 17 measured on oxides, nearly all by calorimetry on powders: 28% off on average (our mark is 25%), and 7 are too large in size; the changes between them are 79% off (mark 50%), and 37 of 49 go the right way. This missed our marks. The measurements disagree too: monoclinic ZrO2 has 3.45 J/m² by its heat of solution (Radha et al., 2009), and 1.93 by that of adsorbing water (Drazin and Castro, 2015).", "r²SCAN+rVV10's shifts of the outer atoms, against 18 from diffraction on TiO2, Al2O3, MgO and ZnO: 64% off on average (our mark is 40%), and 12 are too large in size; 16 of 18 have the right sign. This missed our marks.", "The crystals' ionisation energies in HSE06, one-shot or self-consistent, against 9 from photoemission on oxides and GaN: 7% off on average (our mark is 10%), and 3 are too large in size; the changes between them are 71% off (mark 50%), and 24 of 27 go the right way. This missed our marks.", "A search with twice the effort, from another seed, found a lower form, by over 0.02 J/m², in 0 of 40 bare films that keep their phase. The largest gain was 0.00 J/m², or 0% of their mean surface energy.", "The records give the forms so found, but a film with no such start may have missed as much.", "In PBEsol, Quantum ESPRESSO's energies for each area differ from VASP's by 1.1% on average, in 82 of our bare films.", "On average over the 306 of our bare Hf0.5Zr0.5O2 films that had both, one-shot HSE06 differs from self-consistent HSE06 by 0.2% in the energy for each area, +0.05 eV (+0.6%) in the ionisation energy and +0.13 eV (+2.4%) in the gap."], "thickness_at_the_crystal's_density_nm": 1.47, "r²SCAN+rVV10_phase": "Of the 78 bonds that its middle has as cut, it has broken 0, and it has made 0 new. As vectors they lie 0.09 Å from the crystal's. The coordination there is 6.8. So it keeps its phase.", "energies": {"about": "The film's energy over that of its crystal under the same strain, for the area of its two faces, so it's their mean.", "surface_energy_J_per_m2": {"r²SCAN+rVV10": 1.989, "r²SCAN": 1.74, "PBEsol": 1.6, "LDA": 1.793, "one-shot HSE06": 1.588, "HSE06": 1.582, "spread_as_percent_of_the_main_value": 20}, "the_compound's_usual_phase": "monoclinic (P2₁/c)", "the_film's_energy_over_that_phase's_crystal_meV_per_cation": {"r²SCAN+rVV10": 626.5, "r²SCAN": 573.1, "PBEsol": 514.1, "LDA": 534.5, "one-shot HSE06": 524.2, "HSE06": 523.2}, "its_own_crystal's_part_of_that_meV_per_cation": {"r²SCAN+rVV10": 68.7, "r²SCAN": 85.1, "PBEsol": 65.5, "LDA": 31.7, "one-shot HSE06": 79.0, "HSE06": 79.5}}, "r²SCAN+rVV10_stress": {"about": "The film's stress beyond its crystal's, as the mean of its two faces. It's positive where a face would shrink, and x is along the cell's first axis.", "surface_stress_N_per_m": {"xx": -3.97, "yy": 0.56, "xy": 0.69}, "the_crystal's_own_GPa": {"xx": -7.63, "yy": -14.39, "xy": -0.83}}, "levels_eV": {"the_top's_vacuum_over_the_bottom's": {"r²SCAN+rVV10": -0.06, "r²SCAN": -0.06, "PBEsol": -0.06, "LDA": -0.04, "HSE06": -0.04}, "about_the_edges": "Against the vacuum beside each face. The film's own edges are its last filled and first empty levels, wherever in the film they lie. The crystal's edges are those of the bulk, placed by the mean potential at the middle layers' cations, so they leave out surface states and confinement.", "the_film's_own_edges": {"r²SCAN+rVV10": {"top": {"ionisation_energy": 5.79, "electron_affinity": 1.78}, "bottom": {"ionisation_energy": 5.85, "electron_affinity": 1.84}, "gap": 4.01}, "one-shot HSE06": {"top": {"ionisation_energy": 6.54, "electron_affinity": 1.41}, "bottom": {"ionisation_energy": 6.6, "electron_affinity": 1.47}, "gap": 5.13}, "HSE06": {"top": {"ionisation_energy": 6.49, "electron_affinity": 1.47}, "bottom": {"ionisation_energy": 6.53, "electron_affinity": 1.51}, "gap": 5.02}}, "the_crystal's_edges": {"r²SCAN+rVV10": {"top": {"ionisation_energy": 6.33, "electron_affinity": 1.59}, "bottom": {"ionisation_energy": 6.39, "electron_affinity": 1.65}, "gap": 4.74}, "one-shot HSE06": {"top": {"ionisation_energy": 7.06, "electron_affinity": 1.13}, "bottom": {"ionisation_energy": 7.13, "electron_affinity": 1.19}, "gap": 5.93}, "HSE06": {"top": {"ionisation_energy": 7.02, "electron_affinity": 1.16}, "bottom": {"ionisation_energy": 7.06, "electron_affinity": 1.21}, "gap": 5.85}}}, "r²SCAN+rVV10_structure": {"about": "Coordinations are Hoppe's effective ones, with their weighted bond lengths. An anion's charge is Bader's, with its hydrogens'. A face's anions are those down to 1.2 Å under its outer layer of cations.", "space_group_within_0.05_A": "P1", "its_cut_leaves_two_like_faces": true, "the_crystal": {"coordination": 6.8, "bond_A": 2.118, "bader_charge_e": 2.66, "anions": ["4 O on 3 cations at 2.09 Å, -1.31 e", "4 O on 4 cations at 2.17 Å, -1.34 e"]}, "layers_of_cations_from_the_top": {"coordination": [5.3, 6.6, 6.8, 6.8, 6.7, 6.8, 6.6, 5.4], "bond_A": [2.05, 2.111, 2.11, 2.115, 2.114, 2.111, 2.11, 2.05], "bader_charge_e": [2.57, 2.63, 2.65, 2.65, 2.65, 2.65, 2.63, 2.58]}, "spacings_between_them_A": [1.36, 2.245, 1.513, 2.152, 1.514, 2.248, 1.349], "their_changes_from_the_crystal's_percent": [-14.5, 7.2, -4.9, 2.8, -4.9, 7.4, -15.2], "each_face's_anions_and_any_foreign_ones_inside": {"top": ["1 O on 2 cations at 1.98 Å, -1.24 e", "4 O on 3 cations at 2.08 Å, -1.30 e"], "bottom": ["1 O on 2 cations at 1.98 Å, -1.24 e", "4 O on 3 cations at 2.08 Å, -1.30 e"]}, "cell_A": [[5.111, 0.0, 0.0], [-0.793, 7.032, 0.0], [0.0, 0.0, 27.3]], "fractional_positions": {"O": "0.4524 0.4633 0.7430; 0.9639 0.4896 0.7411; 0.5993 0.8604 0.7376; 0.1118 0.9699 0.7279; 0.8072 0.2035 0.6915; 0.3161 0.2965 0.6644; 0.9800 0.6916 0.6627; 0.4658 0.6871 0.6590; 0.5381 0.9910 0.6097; 0.0368 0.0102 0.6076; 0.7054 0.3831 0.6056; 0.2218 0.4943 0.5745; 0.8679 0.7194 0.5606; 0.3823 0.8358 0.5299; 0.0542 0.2013 0.5263; 0.5523 0.2150 0.5247; 0.6097 0.5168 0.4744; 0.1070 0.5313 0.4726; 0.7845 0.8974 0.4707; 0.2995 0.0173 0.4394; 0.9470 0.2430 0.4246; 0.4613 0.3510 0.3949; 0.1252 0.7229 0.3915; 0.6235 0.7405 0.3895; 0.6943 0.0448 0.3406; 0.1822 0.0411 0.3369; 0.8479 0.4399 0.3353; 0.3539 0.5317 0.3082; 0.0630 0.7706 0.2732; 0.5746 0.8637 0.2624; 0.1949 0.2437 0.2584; 0.7095 0.2669 0.2570", "Hf": "0.1558 0.2566 0.7287; 0.6910 0.4611 0.6805; 0.2340 0.7634 0.5987; 0.7670 0.9770 0.5428; 0.3112 0.2849 0.4639; 0.8357 0.5013 0.4086; 0.3946 0.8077 0.3259; 0.9076 0.0237 0.2764", "Zr": "0.2542 0.7113 0.7249; 0.7665 0.9266 0.6734; 0.3247 0.2339 0.5908; 0.8496 0.4510 0.5358; 0.3932 0.7579 0.4570; 0.9271 0.9714 0.4014; 0.4682 0.2746 0.3194; 0.0036 0.4804 0.2700"}}, "run_times": ["a crystal's r²SCAN+rVV10 relaxation in VASP, with steps from PET-MAD, 2 runs (12 atoms): 255 to 263 s each on 16 vCPUs (AMD EPYC).", "a crystal's r²SCAN+rVV10 relaxation in VASP, with steps from PET-MAD (12 atoms): 1,057 s on 8 vCPUs (Intel Xeon).", "a search of the faces with the learned potential PET-MAD, 2 runs (48 atoms): 135 to 364 s each on 16 vCPUs (AMD EPYC, Intel Xeon).", "a film's r²SCAN+rVV10 relaxation in VASP, with steps from PET-MAD, 2 runs (48 atoms): 452 to 602 s each on 16 vCPUs (AMD EPYC).", "relaxations with the learned potential PET-MAD, 2 runs (48 atoms): 20 to 37 s each on 8 vCPUs (AMD EPYC).", "a film's single points in VASP, in r²SCAN+rVV10, r²SCAN, PBEsol and the LDA, with Bader's charges by critic2 (48 atoms): 741 s on 16 vCPUs (Intel Xeon).", "a film's one-shot HSE06 single point in VASP, after one in r²SCAN+rVV10 (48 atoms): 812 s on 16 vCPUs (Intel Xeon).", "a film's HSE06 single point in VASP, after one in r²SCAN+rVV10 (48 atoms): 4,925 s on 32 vCPUs (AMD EPYC).", "a crystal's single points in VASP, in r²SCAN+rVV10, r²SCAN, PBEsol and the LDA, with Bader's charges by critic2, 2 runs (12 atoms): 167 to 209 s each on 8 vCPUs (AMD EPYC).", "a crystal's one-shot HSE06 single point in VASP, after one in r²SCAN+rVV10, 4 runs (12 atoms): 180 to 282 s each on 8 vCPUs (AMD EPYC).", "a crystal's HSE06 single point in VASP, after one in r²SCAN+rVV10, 4 runs (12 atoms): 856 to 1,062 s each on 32 vCPUs (AMD EPYC).", "a crystal's single points in VASP, in r²SCAN+rVV10, r²SCAN, PBEsol and the LDA, with Bader's charges by critic2, 2 runs (12 atoms): 261 to 322 s each on 16 vCPUs (AMD EPYC)."]}